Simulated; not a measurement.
{"series": "on several surfaces: first AlMe₂(OiPr) monomer binds at X–H and loses Me as CH₄; and in this step the radical H takes a hydrogen from the grafted group's Me", "what_changes": "the surface", "about": "These values are gathered from the members' own records, and the series may have further members that aren't given here. A pair of members is compared in the methods that have both. The methods disagree on it if two put it in opposite orders, each by more than any stated margin, and it's otherwise too close to tell if one is within that margin. Signs are counted likewise. A percentage is null where the mean size is within the margin. Agreement between methods doesn't show that they're right.", "quantities": [{"quantity": "the barrier from the lowest earlier minimum on the surface to the saddle, in eV", "methods_and_checks": ["Plane-wave PAW DFT on slabs in the DFT code, with no zero-point terms. A learned potential proposed the structures, r²SCAN+rVV10 converged them, and any other method is a single point on those. This sort of step hasn't been checked against measurements. Where 17 of our saddles' energies from the gas were set against experiments, mostly for small molecules on silicon and metals, r²SCAN+rVV10 was off by 0.38 eV on average (70% of their mean size), and too low in 16. On the same structures the error was 0.30 eV (55%) in rev-vdW-DF2, 0.28 eV (51%) in RPBE. RPBE has no dispersion term, so can put a state that dispersion binds, as it does a large adsorbed molecule, far too high. The methods' agreement is therefore also counted without it."], "members": [{"member": "AlN(10-10), with one NH₂ on each top Al and one H on each top N", "note": "Its radical was aimed by rule, with no wider search.", "r²SCAN+rVV10": 0.32, "HSE06-D3(BJ)": 0.35, "rev-vdW-DF2": 0.32, "RPBE": 0.23, "ωB97M-V": 0.38}, {"member": "α-cristobalite SiO₂(101) with 4.9 single silanols per nm²", "note": "Its radical was aimed by rule, with no wider search.", "r²SCAN+rVV10": 0.17, "HSE06-D3(BJ)": 0.27, "rev-vdW-DF2": 0.11, "RPBE": 0.15}]}, {"quantity": "the largest rise on the whole way from the reactants to the products, any desorption included, in eV", "methods_and_checks": ["Plane-wave PAW DFT on slabs in the DFT code, with no zero-point terms. A learned potential proposed the structures, r²SCAN+rVV10 converged them, and any other method is a single point on those. This sort of step hasn't been checked against measurements. Where 17 of our saddles' energies from the gas were set against experiments, mostly for small molecules on silicon and metals, r²SCAN+rVV10 was off by 0.38 eV on average (70% of their mean size), and too low in 16. On the same structures the error was 0.30 eV (55%) in rev-vdW-DF2, 0.28 eV (51%) in RPBE. RPBE has no dispersion term, so can put a state that dispersion binds, as it does a large adsorbed molecule, far too high. The methods' agreement is therefore also counted without it."], "members": [{"member": "AlN(10-10), with one NH₂ on each top Al and one H on each top N", "note": "Its radical was aimed by rule, with no wider search.", "r²SCAN+rVV10": 0.32, "HSE06-D3(BJ)": 0.35, "rev-vdW-DF2": 0.32, "RPBE": 0.23, "ωB97M-V": 0.38}, {"member": "α-cristobalite SiO₂(101) with 4.9 single silanols per nm²", "note": "Its radical was aimed by rule, with no wider search.", "r²SCAN+rVV10": 0.17, "HSE06-D3(BJ)": 0.27, "rev-vdW-DF2": 0.11, "RPBE": 0.23, "ωB97M-V": 0.39}], "agreement": {"margin": 0.03, "all methods but RPBE": {"on_each_member's_sign": {"agree": 2, "disagree": 0}, "on_each_pair's_order": {"agree": 0, "disagree": 0, "too_close_to_tell": 1}}, "all methods": {"on_each_member's_sign": {"agree": 2, "disagree": 0}, "on_each_pair's_order": {"agree": 0, "disagree": 0, "too_close_to_tell": 1}}, "HSE06-D3(BJ) against r²SCAN+rVV10": {"on_each_member's_sign": {"agree": 2, "disagree": 0}, "on_each_pair's_order": {"agree": 1, "disagree": 0}, "mean_difference": 0.065, "mean_absolute_difference_as_percent_of_the_mean_size": 26.5, "mean_absolute_difference_in_changes_between_members_as_percent_of_their_mean_size": 46.7}, "rev-vdW-DF2 against r²SCAN+rVV10": {"on_each_member's_sign": {"agree": 2, "disagree": 0}, "on_each_pair's_order": {"agree": 1, "disagree": 0}, "mean_difference": -0.03, "mean_absolute_difference_as_percent_of_the_mean_size": 12.2, "mean_absolute_difference_in_changes_between_members_as_percent_of_their_mean_size": 40.0}, "ωB97M-V against r²SCAN+rVV10": {"on_each_member's_sign": {"agree": 2, "disagree": 0}, "on_each_pair's_order": {"agree": 0, "disagree": 0, "too_close_to_tell": 1}, "mean_difference": 0.14, "mean_absolute_difference_as_percent_of_the_mean_size": 57.1, "mean_absolute_difference_in_changes_between_members_as_percent_of_their_mean_size": 106.7}, "RPBE against r²SCAN+rVV10": {"on_each_member's_sign": {"agree": 2, "disagree": 0}, "on_each_pair's_order": {"agree": 0, "disagree": 0, "too_close_to_tell": 1}, "mean_difference": -0.015, "mean_absolute_difference_as_percent_of_the_mean_size": 30.6, "mean_absolute_difference_in_changes_between_members_as_percent_of_their_mean_size": 100.0}}}, {"quantity": "the saddle's energy from the gas, in eV", "methods_and_checks": ["Plane-wave PAW DFT on slabs in the DFT code, with no zero-point terms. A learned potential proposed the structures, r²SCAN+rVV10 converged them, and any other method is a single point on those. This sort of step hasn't been checked against measurements. Where 17 of our saddles' energies from the gas were set against experiments, mostly for small molecules on silicon and metals, r²SCAN+rVV10 was off by 0.38 eV on average (70% of their mean size), and too low in 16. On the same structures the error was 0.30 eV (55%) in rev-vdW-DF2, 0.28 eV (51%) in RPBE. RPBE has no dispersion term, so can put a state that dispersion binds, as it does a large adsorbed molecule, far too high. The methods' agreement is therefore also counted without it."], "members": [{"member": "AlN(10-10), with one NH₂ on each top Al and one H on each top N", "note": "Its radical was aimed by rule, with no wider search.", "r²SCAN+rVV10": 0.04, "HSE06-D3(BJ)": 0.2, "rev-vdW-DF2": -0.02, "RPBE": 0.2, "ωB97M-V": 0.34}, {"member": "α-cristobalite SiO₂(101) with 4.9 single silanols per nm²", "note": "Its radical was aimed by rule, with no wider search.", "r²SCAN+rVV10": 0.07, "HSE06-D3(BJ)": 0.24, "rev-vdW-DF2": 0.02, "RPBE": 0.23, "ωB97M-V": 0.39}], "agreement": {"margin": 0.03, "all methods but RPBE": {"on_each_member's_sign": {"agree": 0, "disagree": 0, "too_close_to_tell": 2}, "on_each_pair's_order": {"agree": 0, "disagree": 0, "too_close_to_tell": 1}}, "all methods": {"on_each_member's_sign": {"agree": 0, "disagree": 0, "too_close_to_tell": 2}, "on_each_pair's_order": {"agree": 0, "disagree": 0, "too_close_to_tell": 1}}, "HSE06-D3(BJ) against r²SCAN+rVV10": {"on_each_member's_sign": {"agree": 2, "disagree": 0}, "on_each_pair's_order": {"agree": 0, "disagree": 0, "too_close_to_tell": 1}, "mean_difference": 0.165, "mean_absolute_difference_as_percent_of_the_mean_size": 300.0, "mean_absolute_difference_in_changes_between_members_as_percent_of_their_mean_size": 33.3}, "rev-vdW-DF2 against r²SCAN+rVV10": {"on_each_member's_sign": {"agree": 0, "disagree": 0, "too_close_to_tell": 2}, "on_each_pair's_order": {"agree": 0, "disagree": 0, "too_close_to_tell": 1}, "mean_difference": -0.055, "mean_absolute_difference_as_percent_of_the_mean_size": 100.0, "mean_absolute_difference_in_changes_between_members_as_percent_of_their_mean_size": 33.3}, "ωB97M-V against r²SCAN+rVV10": {"on_each_member's_sign": {"agree": 2, "disagree": 0}, "on_each_pair's_order": {"agree": 0, "disagree": 0, "too_close_to_tell": 1}, "mean_difference": 0.31, "mean_absolute_difference_as_percent_of_the_mean_size": 563.6, "mean_absolute_difference_in_changes_between_members_as_percent_of_their_mean_size": 66.7}, "RPBE against r²SCAN+rVV10": {"on_each_member's_sign": {"agree": 2, "disagree": 0}, "on_each_pair's_order": {"agree": 0, "disagree": 0, "too_close_to_tell": 1}, "mean_difference": 0.16, "mean_absolute_difference_as_percent_of_the_mean_size": 290.9, "mean_absolute_difference_in_changes_between_members_as_percent_of_their_mean_size": 0.0}}}, {"quantity": "the adsorption energy, in eV", "methods_and_checks": ["Plane-wave PAW DFT on slabs in the DFT code, with no zero-point terms. A learned potential proposed the structures, r²SCAN+rVV10 converged them, and any other method is a single point on those. This sort of step hasn't been checked against measurements. Where 17 of our saddles' energies from the gas were set against experiments, mostly for small molecules on silicon and metals, r²SCAN+rVV10 was off by 0.38 eV on average (70% of their mean size), and too low in 16. On the same structures the error was 0.30 eV (55%) in rev-vdW-DF2, 0.28 eV (51%) in RPBE. RPBE has no dispersion term, so can put a state that dispersion binds, as it does a large adsorbed molecule, far too high. The methods' agreement is therefore also counted without it."], "members": [{"member": "AlN(10-10), with one NH₂ on each top Al and one H on each top N", "note": "Its radical was aimed by rule, with no wider search.", "r²SCAN+rVV10": -0.29, "HSE06-D3(BJ)": -0.15, "rev-vdW-DF2": -0.34, "RPBE": -0.03, "ωB97M-V": -0.04}, {"member": "α-cristobalite SiO₂(101) with 4.9 single silanols per nm²", "note": "Its radical was aimed by rule, with no wider search.", "r²SCAN+rVV10": -0.09, "HSE06-D3(BJ)": -0.03, "rev-vdW-DF2": -0.08, "RPBE": 0.08, "ωB97M-V": 0.06}], "agreement": {"margin": 0.03, "all methods but RPBE": {"on_each_member's_sign": {"agree": 1, "disagree": 1}, "on_each_pair's_order": {"agree": 1, "disagree": 0}}, "all methods": {"on_each_member's_sign": {"agree": 0, "disagree": 1, "too_close_to_tell": 1}, "on_each_pair's_order": {"agree": 1, "disagree": 0}}, "HSE06-D3(BJ) against r²SCAN+rVV10": {"on_each_member's_sign": {"agree": 1, "disagree": 0, "too_close_to_tell": 1}, "on_each_pair's_order": {"agree": 1, "disagree": 0}, "mean_difference": 0.1, "mean_absolute_difference_as_percent_of_the_mean_size": 52.6, "mean_absolute_difference_in_changes_between_members_as_percent_of_their_mean_size": 40.0}, "rev-vdW-DF2 against r²SCAN+rVV10": {"on_each_member's_sign": {"agree": 2, "disagree": 0}, "on_each_pair's_order": {"agree": 1, "disagree": 0}, "mean_difference": -0.02, "mean_absolute_difference_as_percent_of_the_mean_size": 15.8, "mean_absolute_difference_in_changes_between_members_as_percent_of_their_mean_size": 30.0}, "ωB97M-V against r²SCAN+rVV10": {"on_each_member's_sign": {"agree": 1, "disagree": 1}, "on_each_pair's_order": {"agree": 1, "disagree": 0}, "mean_difference": 0.2, "mean_absolute_difference_as_percent_of_the_mean_size": 105.3, "mean_absolute_difference_in_changes_between_members_as_percent_of_their_mean_size": 50.0}, "RPBE against r²SCAN+rVV10": {"on_each_member's_sign": {"agree": 0, "disagree": 1, "too_close_to_tell": 1}, "on_each_pair's_order": {"agree": 1, "disagree": 0}, "mean_difference": 0.215, "mean_absolute_difference_as_percent_of_the_mean_size": 113.2, "mean_absolute_difference_in_changes_between_members_as_percent_of_their_mean_size": 45.0}}}, {"quantity": "the reaction energy, in eV", "methods_and_checks": ["Plane-wave PAW DFT on slabs in the DFT code, with no zero-point terms. A learned potential proposed the structures, r²SCAN+rVV10 converged them, and any other method is a single point on those. This sort of step hasn't been checked against measurements. Where 17 of our saddles' energies from the gas were set against experiments, mostly for small molecules on silicon and metals, r²SCAN+rVV10 was off by 0.38 eV on average (70% of their mean size), and too low in 16. On the same structures the error was 0.30 eV (55%) in rev-vdW-DF2, 0.28 eV (51%) in RPBE. RPBE has no dispersion term, so can put a state that dispersion binds, as it does a large adsorbed molecule, far too high. The methods' agreement is therefore also counted without it."], "members": [{"member": "AlN(10-10), with one NH₂ on each top Al and one H on each top N", "note": "Its radical was aimed by rule, with no wider search.", "r²SCAN+rVV10": -0.32, "HSE06-D3(BJ)": -0.14, "rev-vdW-DF2": -0.34, "RPBE": -0.31, "ωB97M-V": -0.15}, {"member": "α-cristobalite SiO₂(101) with 4.9 single silanols per nm²", "note": "Its radical was aimed by rule, with no wider search.", "r²SCAN+rVV10": -0.21, "HSE06-D3(BJ)": -0.01, "rev-vdW-DF2": -0.21, "RPBE": -0.17, "ωB97M-V": -0.06}], "agreement": {"margin": 0.03, "all methods but RPBE": {"on_each_member's_sign": {"agree": 1, "disagree": 0, "too_close_to_tell": 1}, "on_each_pair's_order": {"agree": 1, "disagree": 0}}, "all methods": {"on_each_member's_sign": {"agree": 1, "disagree": 0, "too_close_to_tell": 1}, "on_each_pair's_order": {"agree": 1, "disagree": 0}}, "HSE06-D3(BJ) against r²SCAN+rVV10": {"on_each_member's_sign": {"agree": 1, "disagree": 0, "too_close_to_tell": 1}, "on_each_pair's_order": {"agree": 1, "disagree": 0}, "mean_difference": 0.19, "mean_absolute_difference_as_percent_of_the_mean_size": 71.7, "mean_absolute_difference_in_changes_between_members_as_percent_of_their_mean_size": 18.2}, "rev-vdW-DF2 against r²SCAN+rVV10": {"on_each_member's_sign": {"agree": 2, "disagree": 0}, "on_each_pair's_order": {"agree": 1, "disagree": 0}, "mean_difference": -0.01, "mean_absolute_difference_as_percent_of_the_mean_size": 3.8, "mean_absolute_difference_in_changes_between_members_as_percent_of_their_mean_size": 18.2}, "ωB97M-V against r²SCAN+rVV10": {"on_each_member's_sign": {"agree": 2, "disagree": 0}, "on_each_pair's_order": {"agree": 1, "disagree": 0}, "mean_difference": 0.16, "mean_absolute_difference_as_percent_of_the_mean_size": 60.4, "mean_absolute_difference_in_changes_between_members_as_percent_of_their_mean_size": 18.2}, "RPBE against r²SCAN+rVV10": {"on_each_member's_sign": {"agree": 2, "disagree": 0}, "on_each_pair's_order": {"agree": 1, "disagree": 0}, "mean_difference": 0.025, "mean_absolute_difference_as_percent_of_the_mean_size": 9.4, "mean_absolute_difference_in_changes_between_members_as_percent_of_their_mean_size": 27.3}}}]}